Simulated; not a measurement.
{"property": "migration barrier of a dopant or an impurity", "host": "Y2O3", "host_structure": "bixbyite", "guest": "W", "defect": "interstitial W", "charge": 6, "unpaired_electrons": 0, "choice_of_charge": "A rough first look in r²SCAN tried the charges +6, +5, +4, +3 and +2. This one was taken as the lowest of those over part of the gap. It needn't be the stable one at a given Fermi level.", "definition": "The highest point of the lowest path that was found on which the guest can travel without end in at least one direction, counted from the defect's lowest form (a form is a relaxed local minimum), at a fixed charge and spin. As for diffusion in equilibrium, the path needn't pass through that form, though a guest that starts there has to get out of it first. The guest may take a host atom's site while that atom stays beside it (within 3.3 Å for the lowest form, unless the path has a lower one, and about 4.7 Å on the way, or 0.3 Å more in the larger cell). It leaves out the energy to form the defect, and any trapping at others.", "method": "Plane-wave PAW DFT in our DFT code, on the host's r²SCAN lattice, with the supercell fixed and all atoms free. Forms were relaxed from many starts and joined by climbing-image elastic bands, in r²SCAN at 420 eV, in 80 sites with one mean-value k-point. The search then went on from its low forms and hops in 320 sites with the Γ point. In all it took 217 relaxations and 142 bands in r²SCAN. r²SCAN's barrier is from single points on the deciding structures, at 520 eV with one mean-value k-point. HSE06's adds to each of those the change from r²SCAN to HSE06 in the 80-site cell, where both relaxed the forms and the bands. HSE06 had no search of its own. The barrier has no spin polarisation. Single points at 420 eV, with the searches' k-points, then tested the lowest form and the highest saddle against r²SCAN's triplet and, if that lay under 2.5 eV above, against a start with opposite spins. Warnings about magnetism can come from those. A charged cell has a uniform background, and no correction, which would nearly cancel in a barrier. There is no zero-point, thermal, spin–orbit or added dispersion term.", "known_errors": "Against measured barriers of interstitials, r²SCAN missed 13 in covalent semiconductors, mostly silicon, by 0.11 eV on average (at worst 0.75 too low); 5 of H, Li and He in TiO₂, SnO₂ and In₂O₃ by 0.42 eV on average (at worst 1.15 too low); and 10 loosely measured ones, most in nitrides, by 0.43 eV on average (at worst 1.15 too low). HSE06 did about as well. None was of a halogen or in HfO₂, ZrO₂ or Al₂O₃, and a measured barrier can include trapping or be along a harder direction. The search can miss a lower form or path. A second one, with other random starts and twice the effort, moved 3 of 97 barriers by over 0.1 eV. VASP, on the same structures, came within 0.02 eV of 18 r²SCAN barriers of closed-shell defects in hosts with a gap, on average, and 0.11 at worst.", "doubts": ["Some of these results are doubtful; see the notes after them."], "migration_barrier_eV": {"r2SCAN": 2.08, "HSE06": 1.98}, "r2SCAN_barrier_is_for_travel": "in all three dimensions", "directions": {"about": "These are r²SCAN's as relaxed, and those by extent count from form A. Directions and planes are in the conventional cell, and stand for their equivalents, which together may span more dimensions than one path does. All but the lowest had a lighter search, and so are upper bounds.", "r2SCAN_barriers_by_extent_of_travel_eV": {"in all three dimensions": 2.08}}, "path": {"about": "Structures and energies here are r²SCAN's as relaxed, before the final single points, and energies count from form A. A letter stands for all of a form's copies by symmetry, and a hop may be taken either way. Up to five of the lowest forms are listed, with those on the path. Other atoms than those named may lie well off their sites.", "forms": {"A": {"r2SCAN_energy_eV": 0.0, "is": "W between the sites. Nearest to the guest are 6 O at 1.90 to 1.98 Å."}, "B": {"r2SCAN_energy_eV": 0.22, "is": "W between the sites, with a displaced Y atom 3.2 Å from it. Nearest to the guest are 5 O at 1.78 to 1.92 Å."}, "C": {"r2SCAN_energy_eV": 0.3, "is": "W 0.4 Å from a site of Y, with a displaced Y atom 3.2 Å from it. Nearest to the guest are 5 O at 1.82 to 1.93 Å."}, "D": {"r2SCAN_energy_eV": 0.36, "is": "W 0.4 Å from a site of Y, with a displaced Y atom 2.9 Å from it. Nearest to the guest are 3 O at 1.83 Å and 3 O at 2.09 Å."}, "E": {"r2SCAN_energy_eV": 0.61, "is": "W between the sites. Nearest to the guest are 6 O at 1.92 Å."}, "F": {"r2SCAN_energy_eV": 1.08, "is": "W between the sites. Nearest to the guest are 4 O at 1.85 Å and 2 O at 2.12 to 2.13 Å."}}, "hops": [{"hop": 1, "between": ["B", "A"], "largest_moves": "W by 1.1 Å and Y by 1.0 Å", "r2SCAN_energies_along_it_eV": [0.22, 0.71, 0.83, 0.98, 0.59, 0.2, 0.0]}, {"hop": 2, "between": ["F", "B"], "largest_moves": "Y by 1.6 Å and W by 1.5 Å", "r2SCAN_energies_along_it_eV": [1.08, 1.4, 1.77, 2.08, 1.17, 0.65, 0.54, 0.22], "is_the_highest": true}], "a_sequence_of_hops_that_repeats": [1, 2, 2, 1], "at_the_highest_saddle": "Nearest to the guest are 5 O at 1.83 to 1.95 Å."}, "r2SCAN_as_relaxed_by_sites_in_the_supercell_eV": {"80": 2.32, "320": 2.08, "80, for the larger cell's form and saddle": 2.22}, "structures": {"about": "The cells are the host's r²SCAN ones. The atoms are those within 4.5 Å of the guest, in Å from it, as r²SCAN relaxed them. The saddle needn't lie beside the lowest form.", "space_group": "Ia-3 (206)", "conventional_cell_ang": [[10.609, 0.0, 0.0], [0.0, 10.609, 0.0], [0.0, 0.0, 10.609]], "supercell_ang": [[-10.609, 10.609, 10.609], [10.609, -10.609, 10.609], [10.609, 10.609, -10.609]], "lowest_form": ["W 0.00 0.00 0.00", "O 0.06 -1.90 -0.05", "O -1.90 0.05 -0.06", "O 0.05 0.06 1.90", "O 1.97 -0.11 -0.15", "O 0.15 1.97 0.11", "O -0.11 0.15 -1.97", "Y 1.66 -1.40 -2.03", "Y 2.03 1.66 1.40", "Y -1.40 2.03 -1.66", "Y -1.73 -1.73 1.73", "O -2.78 -0.13 2.68", "O -2.68 -2.78 0.13", "O -0.13 -2.68 2.78", "O 0.20 -2.69 -3.00", "O -2.69 3.00 -0.20", "O 3.00 0.20 2.69", "Y -1.28 -3.56 -1.48", "Y -3.55 1.48 1.28", "Y 1.48 -1.28 3.56", "O 0.23 3.04 -2.70", "O 3.04 2.70 -0.23", "O 2.70 0.23 -3.04", "Y -3.97 -1.31 -1.13", "Y -1.31 1.14 3.97", "Y 1.14 -3.97 1.31", "O -2.69 -2.25 -2.72", "O -2.25 2.72 2.69", "O 2.72 -2.69 2.25"], "highest_saddle": ["W 0.00 0.00 0.00", "O 1.38 -0.41 1.13", "O -1.14 -0.41 -1.39", "O 1.03 1.25 -0.94", "O -0.75 1.44 0.95", "O -1.20 -0.97 1.19", "O 0.92 -2.51 -0.99", "Y -2.84 1.07 -0.22", "Y -0.10 0.40 3.02", "Y -0.61 -3.04 0.48", "Y -0.27 1.20 -2.96", "Y 3.14 0.76 0.09", "O -1.66 2.41 -1.46", "Y -0.22 3.57 -0.03", "O 0.81 -0.46 -3.80", "O 1.06 -3.39 1.81", "O 3.70 -0.86 -1.29", "Y 2.64 -1.95 2.45", "O -1.80 -3.52 -1.22", "Y 2.43 -1.79 -2.88", "O -4.08 -0.37 -1.08", "Y -2.97 -1.96 -2.36", "O 1.36 -0.81 3.99", "O 0.82 2.09 3.86", "O 4.16 -0.49 1.58"]}, "notes_on_the_results": {"doubts": ["In r²SCAN a form with the displaced host atom further from the guest, or the host further rearranged, lies up to 0.9 eV below the lowest compact form. It isn't the zero here, so the barrier may be too low by that much, or the defect may break up before it travels."]}, "warnings_in_any_run_including_those_set_aside": {"cutoff_below_recommended": "The cutoff of 420 eV is below the recommended 500 eV.", "changed_orbitals": "An atom's p, d or f electrons moved to other orbitals or atoms between two SCF runs.", "neb_end_point": "The first end point is at least 0.904 eV higher than another geometry on the same side of the energy maximum, so the barrier from this end point is underestimated.", "lost_moment": "An atom or the cell lost its initial magnetic moment."}, "run_times": ["a first look at one charge, with several r²SCAN relaxations side by side, in our DFT code (81 atoms): 317 s on 16 vCPUs (AMD EPYC).", "a stretch of the search, which is many r²SCAN relaxations and elastic bands, in our DFT code, 5 runs (81 to 321 atoms): 174 to 6,577 s each on 16 vCPUs (AMD EPYC).", "r²SCAN single point, in our DFT code, 2 runs (81 atoms): 21 to 30 s each on 16 vCPUs (AMD EPYC).", "r²SCAN single point, at the higher cutoff and on the finer mesh, in our DFT code, 2 runs (321 atoms): 173 to 192 s each on 16 vCPUs (AMD EPYC).", "relaxations in r²SCAN and then in HSE06, in our DFT code (81 atoms): 81 s on 16 vCPUs (AMD EPYC).", "elastic bands in r²SCAN and then in HSE06, with their ends' relaxations, in our DFT code (81 atoms): 438 s on 16 vCPUs (AMD EPYC).", "HSE06 single point, in our DFT code (81 atoms): 67 s on 16 vCPUs (AMD EPYC).", "r²SCAN single points that test a closed shell against spin-polarised states, in our DFT code, 2 runs (81 to 321 atoms): 64 to 555 s each on 16 vCPUs (AMD EPYC).", "r²SCAN and HSE06 single points that test a closed shell against spin-polarised states, in our DFT code (81 atoms): 233 s on 16 vCPUs (AMD EPYC)."]}